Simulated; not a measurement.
{"series": "A molecule parts over two of the surface's atoms (the etchant: HCl; the surface: amorphous InGaZnO₄ with 6.9 OH per nm²; the atoms to which its halves are drawn: Zn and OH)", "what_changes": "the proton's relay", "about": "These values are gathered from the members' own records, and the series may have further members that aren't given here. A pair of members is compared in the methods that have both. The methods disagree on it if two put it in opposite orders, each by more than any stated margin, and it's otherwise too close to tell if one is within that margin. Signs are counted likewise. A percentage is null where the mean size is within the margin. Agreement between methods doesn't show that they're right.", "quantities": [{"quantity": "the reaction energy, in eV", "methods_and_checks": ["Plane-wave PAW DFT on slabs in the DFT code, with no zero-point terms. A learned potential proposed the structures, r²SCAN+rVV10 converged them, and any other method is a single point on those. This sort of step hasn't been checked against measurements. Where 17 saddles from the same search were set against experiments, mostly for small molecules on silicon and metals, r²SCAN+rVV10's energy from the gas was off by 0.38 eV on average (70% of their mean size), and too low in 16. RPBE has no dispersion term, so can put a state that dispersion binds, as it does a large adsorbed molecule, far too high. The methods' agreement is therefore also counted without it. A relay comes back unchanged, so it can't change this energy. Any differences here only show which forms of the surface and the product each case's search found."], "members": [{"member": "H₂O", "note": "Its own record lists a doubt. Its path starts after some of the surface's atoms have changed their bonds, whose barrier wasn't calculated. It's to the lowest product found, which is at another bond or site than the path. The path's own is -0.23 eV in r²SCAN+rVV10.", "r²SCAN+rVV10": -0.83, "HSE06-D3(BJ)": -0.93, "rev-vdW-DF2": -0.77, "RPBE": -0.72, "ωB97M-V": -0.83}, {"member": "none", "note": "Its own record lists a doubt. It's to the lowest product found, which is at another bond or site than the path.", "r²SCAN+rVV10": -0.83, "HSE06-D3(BJ)": -0.92, "rev-vdW-DF2": -0.77, "RPBE": -0.71, "ωB97M-V": -0.83}], "agreement": {"margin": 0.03, "all methods but RPBE": {"on_each_member's_sign": {"agree": 2, "disagree": 0}, "on_each_pair's_order": {"agree": 0, "disagree": 0, "too_close_to_tell": 1}}, "all methods": {"on_each_member's_sign": {"agree": 2, "disagree": 0}, "on_each_pair's_order": {"agree": 0, "disagree": 0, "too_close_to_tell": 1}}, "HSE06-D3(BJ) against r²SCAN+rVV10": {"on_each_member's_sign": {"agree": 2, "disagree": 0}, "on_each_pair's_order": {"agree": 0, "disagree": 0, "too_close_to_tell": 1}, "mean_difference": -0.095, "mean_absolute_difference_as_percent_of_the_mean_size": 11.4, "mean_absolute_difference_in_changes_between_members_as_percent_of_their_mean_size": null}, "rev-vdW-DF2 against r²SCAN+rVV10": {"on_each_member's_sign": {"agree": 2, "disagree": 0}, "on_each_pair's_order": {"agree": 0, "disagree": 0, "too_close_to_tell": 1}, "mean_difference": 0.06, "mean_absolute_difference_as_percent_of_the_mean_size": 7.2, "mean_absolute_difference_in_changes_between_members_as_percent_of_their_mean_size": null}, "ωB97M-V against r²SCAN+rVV10": {"on_each_member's_sign": {"agree": 2, "disagree": 0}, "on_each_pair's_order": {"agree": 0, "disagree": 0, "too_close_to_tell": 1}, "mean_difference": 0.0, "mean_absolute_difference_as_percent_of_the_mean_size": 0.0, "mean_absolute_difference_in_changes_between_members_as_percent_of_their_mean_size": null}, "RPBE against r²SCAN+rVV10": {"on_each_member's_sign": {"agree": 2, "disagree": 0}, "on_each_pair's_order": {"agree": 0, "disagree": 0, "too_close_to_tell": 1}, "mean_difference": 0.115, "mean_absolute_difference_as_percent_of_the_mean_size": 13.9, "mean_absolute_difference_in_changes_between_members_as_percent_of_their_mean_size": null}}}]}